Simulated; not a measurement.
{"formula": "K3La2ScS6", "space_group": "C2/m", "property": "refractive index and optical absorption", "method": {"name": "r²SCAN+rVV10 by independent particles, moved to HSE06's gap, without excitons, local fields, phonons or spin–orbit coupling", "program": "dft", "known_error": "In our tests on 54 crystals with direct gaps over 1.2 eV, it missed the refractive index measured below the gap by 3% on average, while Abbe numbers were about a quarter too high, and absorption near the edge was often only half the measured."}, "notes": ["r²SCAN+rVV10 misplaces the f levels of La, so the transitions from or to them are unreliable.", "The onsets share the error of HSE06's gap. In our tests on 150 semiconductors to which it gave 1 to 4 eV, HSE06 missed the measured gap by 0.3 eV on average, and was up to about 1 eV too narrow in ionic ones.", "Coordinates of k are in the reciprocal axes of the conventional cell.", "The remaining notes are on the crystal's structure and ground state.", "The gap in r²SCAN+rVV10 is typically 20 to 30% too narrow, by our tests."], "values": {"refractive_index_at_long_wavelengths": 2.18, "electronic_permittivity": 4.74, "refractive_index_at_589_nm": 2.29, "refractive_index_at_589_nm_by_polarisation": {"perpendicular to the ab plane": 2.18, "along b": 2.34, "along a": 2.34}, "birefringence_at_long_wavelengths": 0.123, "birefringence_at_589_nm": 0.157, "abbe_number": 13, "onset_of_direct_absorption_at_1_per_μm_eV": 3.63, "onset_above_band_gap_eV": 0.37, "onset_of_direct_absorption_at_10_per_μm_eV": 3.77, "direct_absorption_at_589_nm_per_μm": 0, "efficiency_of_an_ideal_solar_cell_0.5_μm_thick_by_direct_absorption_percent": 0.8}, "structure": {"cell": {"a": 7.142, "b": 12.373, "c": 7.638, "beta": 108.26}, "sites": [["K", "2a", 0, 0, 0], ["K", "4g", 0, 0.3313, 0], ["La", "4h", 0, 0.1665, 0.5], ["Sc", "2d", 0, 0.5, 0.5], ["S", "4i", 0.2598, 0, 0.7048], ["S", "8j", 0.2232, 0.3453, 0.7053]], "relaxed_in": "r²SCAN+rVV10", "starting_structure": "a calculated one from the Alexandria database"}, "ground_state": {"method": "r²SCAN+rVV10", "program": "dft", "energy_above_hull_meV_per_atom": 28, "magnetic_order": "none"}, "notes_on_the_results": {"notes": ["Every transition is moved up by 0.64 eV, which makes the least direct gap 3.50 eV, as in HSE06. The band gap in HSE06 is 3.26 eV, and without phonons nothing is absorbed between the two.", "The transition across r²SCAN+rVV10's least direct gap, at the zone-boundary point k = (0.5, 0.5, −0.5), is forbidden or nearly so: its Kane energy 2|p|²/m is under 0.01 eV. The first transition at that point whose mean Kane energy is 1 eV or more lies 0.14 eV higher.", "The polarisations' onsets lie close together: their spread, from where one reaches 1 per μm to where all do, is 0.06 eV.", "Up to 11 eV, the mean ε₂, smoothed by 0.1 eV, has peaks of 6.7 at 4.2 eV, 5.5 at 5.2 eV, 6.3 at 7.5 eV and 6.1 at 8.3 eV."]}, "run_times": {"this_property": ["HSE06 single point with band energies (12 atoms, 30 k-points, bands at 5 k-points): 22 s on 16 vCPUs (Intel Xeon).", "r²SCAN+rVV10 single point with independent-particle optics (12 atoms, 4×4×4 k-mesh, 135 bands, k·p interpolation between the k-points): 1.7 min on 4 vCPUs (Intel Xeon).", "r²SCAN+rVV10 single point with independent-particle optics (12 atoms, 4×4×4 k-mesh, 1 k-point for the optics, 55 empty bands): 51 s on 4 vCPUs (Intel Xeon).", "Together these used 16 vCPU-minutes."]}}